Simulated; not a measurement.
{"formula": "BaIn4", "space_group": "C2/m", "property": "optical response and colour of a metal", "method": {"name": "r²SCAN", "program": "dft", "known_error": "In our tests on 21 metals, its reflectance near 633 nm missed the measured one by 4 percentage points in the median, but by 19 to 28 in copper, TiN and AuAl₂, and in an earlier test by 38 in VN."}, "notes": ["The spectrum is that of independent particles, without local fields or spin–orbit coupling. The free electrons' damping isn't calculated, but taken as 0.1 eV. The transitions between bands are smeared by 0.1 eV, and their lifetimes, which would smooth peaks and dips, are left out.", "A reflectance is a flat surface's at normal incidence, and the colour is that of its mirror reflection in daylight. They and ε are means over polarisations. The film is free-standing and has that mean ε, and the sunlight is AM1.5G. The sphere is far smaller than the wavelength, and a value for a range is a mean over photon energy. The dip is the lowest clear local minimum from 390 to 750 nm, and its place is only rough.", "The lowest plasmon is taken as the first energy at which ε₁ rises through zero with an ε₂ under 2, or under 5 if that zero is sharp. The strongest peak of energy loss can lie far higher. Over 8 eV ε₁ often grazes zero, so the plasmon can be many eV wide, and another zero could have counted. Its energy hasn't been tested against measurement."], "caution": "The crystal's structure or ground state is in some doubt; see the notes after the results.", "values": {"unscreened_plasma_energy_of_free_electrons_eV": 3.64, "least_unscreened_plasma_energy_over_polarisations_eV": 2.66, "polarisation_of_plasmon_and_onset": "in the direction in which the crystal conducts best", "lowest_plasmon_eV": 10.66, "interband_onset_eV": null, "reflectance_percent": {"450 nm": 65, "550 nm": 62, "633 nm": 60, "650 nm": 61}, "permittivity_at_633_nm": {"ε1": -3.4, "ε2": 25}, "dip_in_reflectance": {"wavelength_nm": 620, "reflectance_percent": 60}, "interband_ε2": {"0.5 eV": 75, "0.75 eV": 50, "1 eV": 36, "1.25 eV": 34, "1.5 eV": 31, "2 eV": 25, "3 eV": 15, "5 eV": 3.1}, "plasmonic_quality_−ε1/ε2_at_633_nm": 0.14, "colour_CIELAB": {"L*": 83, "a*": 0, "b*": -3, "C*": 3}, "sunlight_absorbed_by_an_opaque_piece_percent": 35, "daylight_through_a_10_nm_film_percent": 17, "width_of_hyperbolic_range_eV": 0.0, "absorption_of_a_small_sphere_in_water_um2_per_um3": {"400 to 700 nm": 12, "700 to 1350 nm": 4.3}, "mean_interband_ε2_from_800_to_2500_nm": 42}, "structure": {"cell": {"a": 12.446, "b": 5.224, "c": 10.155, "beta": 115.29}, "sites": [["Ba", "4i", 0.1666, 0, 0.2191], ["In", "4i", 0.1413, 0, 0.5607], ["In", "4i", 0.1607, 0, 0.8621], ["In", "4i", 0.4274, 0, 0.0824], ["In", "4i", 0.4322, 0, 0.5953]], "relaxed_in": "r²SCAN", "starting_structure": "a guess, made by putting other elements into another crystal's structure, and relaxing or resizing it with learned potentials"}, "ground_state": {"method": "r²SCAN", "program": "dft", "energy_above_hull_meV_per_atom": 39, "magnetic_order": "none"}, "notes_on_the_results": {"notes": ["The free electrons' plasma energy is 3.64 eV (4.2 along b, 3.9 at 3° from a and 2.7 nearly perpendicular to the ab plane). The plasmon is given for light polarised in the direction in which the crystal conducts best. With the transitions between bands, the lowest plasmon lies at 10.66 eV, where that polarisation's ε₁ rises through zero and ε₂, with the free electrons' part, is 0.30.", "For light polarised in the direction in which the crystal conducts best, the ε₂ of the transitions between bands is already over 1 at 0.3 eV, the lowest energy that is looked at, so no onset is given. A clear window, in which it stays under 1 just above the plasmon, is looked for only where the plasmon lies under 5 eV.", "At 633 nm, by axis, ε is −7.5 + 26i at 37° from a, −6.4 + 21i along b and 3.7 + 27i at 12° from c. Depending on the polarisation, the reflectance runs from 57 to 63%, a contrast of 6 points.", "The absorption of a small sphere of it in water has no strong, clear peak between 0.5 and 5 eV, but rises to 150 μm² per μm³ by 5 eV. The sphere's plasmon needs ε₁ near −3.5 and a small ε₂.", "From 0.46 eV to 2.16 eV, ε₁ is negative for one polarisation and positive for another. But to count as hyperbolic it has to be larger in size than ε₂ in both, and no such range is 0.05 eV wide. Within that stretch it comes nearest at 1.08 eV, where ε is −20 + 38i along b and 18 + 38i perpendicular to the ab plane.", "The remaining notes are on the crystal's structure and ground state.", "The crystal lies 39 meV per atom above another structure of this formula, one from the Materials Project in space group I4/mmm."]}, "run_times": {"this_property": ["r²SCAN single point with independent-particle optics (10 atoms, 240 k-points, 155 bands, k·p interpolation between the k-points): 33 s on 16 vCPUs (AMD EPYC)."]}}